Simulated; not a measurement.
{"material": "amorphous Nb₅₇Bi₃₃Ti₁₀ oxide", "family": "optical oxide films and glasses", "design": {"base": "Nb", "second": "Ti", "second_percent": 10, "third": "Bi", "third_percent": 33, "fourth": null, "fourth_percent": 0}, "nominal_atomic_percent": {"Bi": 10.58, "Nb": 18.27, "O": 67.95, "Ti": 3.21}, "method": "One cell of this glass, which learned potentials quenched from the melt and DFT then relaxed. One cell's values scatter about the glass's. Springs kept the hot anions from pairing. So fast a quench leaves more disorder than a real glass has, and the composition may really crystallise or unmix. VASP then calculated the cells in r²SCAN+rVV10 at one k-point, without spin. A cell counts as relaxed if no force is over 0.15 eV/Å. A learned potential proposes how the ions follow a strain or a field, and directions in which it slides are pinned. That can leave one cell's modulus a fifth too high. The moduli are Voigt's averages, an upper bound. Neighbours are counted within 1.32 times the cation's usual distance to its three nearest anions, and their means are over the cations. The mean bond length averages each kind of bond's median. The formation energy is from the elements' crystals and molecules, whose runs had their own cutoff and k-meshes, with no correction. The electrons' responses are plain r²SCAN's. ε∞ and the Born charges are from our DFT code, by perturbation theory on a 3×3×3 mesh, and the ions' part of κ from its r²SCAN+rVV10 forces at one k-point. For the charges and the ions' part, our DFT code first relaxed each cell's atoms and volume again, in r²SCAN+rVV10. ε∞, the other values and any relaxed structure shown are of the cells as VASP had relaxed them. The spectrum is VASP's, of independent electrons on a 2×2×2 mesh, with the empty bands raised by HSE06's shift. Tauc's line is fitted where α is 30,000 to 200,000 per cm, and no gap is given where it ends well below the cells' lowest transitions. The index is at 633 nm, from our DFT code's ε∞, with that spectrum's dispersion.", "check_against_measurements": {"summary": "Against measurements on dense films and bulk glasses of oxides and oxynitrides, this method's mean error, and its root-mean-square error in a change, were: density 1% low and 5% (45 cases); Young's modulus 18% low and 21% (29 cases); index 1% high and 3% (34 cases); dielectric constant κ 3% low and 37% (76 cases); Tauc gap 13% low and 23% (31 cases, and 1 with no value). Over amorphous materials of all sorts, they were 1% high and 2% for 50 bond lengths, and 1% high and 13% for 53 coordination numbers. No formation energy or thermal conductivity was compared. Those cases had ε∞, the Born charges and the forces from VASP, so the index and κ with our DFT code's haven't been compared with measurements.", "properties": {"density": {"bar": "met", "least_change_taken_as_resolved": "12%"}, "Young's modulus": {"bar": "missed, with an error in a change of 21% (23% among films), against a bar of 11% and 64% for predicting no change", "least_change_taken_as_resolved": "26%"}, "refractive index": {"bar": "missed, with an error in a change of 4.1% among films, against a bar of 3.5% and 19% for predicting no change", "least_change_taken_as_resolved": "7%"}, "dielectric constant κ": {"bar": "missed, with an error in a change of 37% (45% among films), against a bar of 15% and 90% for predicting no change", "least_change_taken_as_resolved": "57%"}, "Tauc gap": {"bar": "missed, with an error in a change of 23%, against a bar of 9% and 39% for predicting no change", "least_change_taken_as_resolved": "26%"}, "mean bond length": {"bar": "missed, with an error in a change of 2.7% among films, against a bar of 2% and 22% for predicting no change", "least_change_taken_as_resolved": "4%"}, "mean coordination number": {"bar": "missed, with an error in a change of 13% (15% among films), against a bar of 10% and 69% for predicting no change", "least_change_taken_as_resolved": "17%"}}}, "atoms_in_the_cell": {"Bi": 10, "Nb": 18, "O": 66, "Ti": 3}, "density_g_per_cm3": 5.809, "youngs_modulus_gpa": 62.265, "mean_coordination": 5.677, "mean_bond_length_angstrom": 2.079, "formation_energy_ev_per_atom": -2.511, "static_dielectric_constant": 28.708, "refractive_index": 2.283, "tauc_gap_ev": 3.729, "bulk_modulus_gpa": 52.412, "shear_modulus_gpa": 23.911, "electronic_dielectric_constant": 4.914, "hse06_gap_between_levels_at_gamma_ev": 3.467, "failures": [], "structure_from_the_learned_potential": {"cubic_cell_side_angstrom": 11.29, "positions_angstrom": {"Bi": [[8.351, 9.648, 3.101], [10.39, 9.606, 10.952], [7.445, 3.667, 0.291], [6.238, 4.674, 8.26], [5.987, 1.112, 2.263], [5.088, 0.592, 9.218], [1.942, 2.436, 3.453], [10.181, 2.349, 1.725], [1.01, 0.045, 8.175], [10.933, 5.274, 5.893]], "Nb": [[4.619, 4.023, 2.681], [1.166, 8.036, 1.876], [5.387, 8.481, 5.198], [6.969, 8.387, 8.508], [2.362, 0.369, 0.413], [7.324, 4.832, 5.101], [8.697, 1.448, 8.975], [9.378, 6.157, 2.593], [3.002, 5.195, 9.162], [3.064, 6.694, 4.17], [11.137, 3.512, 9.392], [2.756, 10.263, 5.338], [11.106, 11.287, 4.868], [5.327, 6.413, 0.001], [1.246, 4.896, 1.239], [7.01, 9.934, 11.283], [6.971, 1.386, 6.086], [2.555, 8.586, 10.128]], "O": [[1.732, 6.386, 5.471], [5.489, 3.127, 1.214], [0.089, 3.849, 11.278], [6.283, 6.784, 9.1], [2.128, 6.262, 2.446], [8.623, 11.237, 9.915], [8.788, 7.817, 2.046], [2.846, 8.534, 0.997], [0.755, 11.07, 10.709], [9.045, 4.474, 1.653], [10.421, 6.365, 4.121], [6.545, 3.223, 6.241], [4.317, 8.181, 3.213], [6.055, 0.301, 11.232], [7.826, 6.01, 3.726], [9.721, 9.99, 5.295], [10.46, 4.713, 8.249], [1.943, 8.988, 8.377], [4.126, 2.24, 3.325], [0.201, 3.802, 2.705], [4.688, 5.756, 1.621], [3.326, 10.277, 10.336], [4.205, 4.712, 7.779], [8.598, 1.134, 7.054], [5.752, 8.69, 7.028], [3.716, 10.922, 1.69], [6.357, 9.953, 2.033], [1.628, 11.258, 4.121], [10.336, 1.091, 3.611], [6.161, 9.991, 9.309], [9.025, 4.209, 5.408], [0.869, 9.634, 6.108], [7.97, 8.616, 10.218], [5.76, 0.446, 7.012], [3.158, 8.372, 5.865], [7.068, 0.801, 4.349], [3.42, 4.849, 4.053], [1.75, 8.428, 3.576], [0.882, 8.125, 10.85], [2.656, 3.749, 1.822], [11.019, 7.353, 6.817], [0.141, 1.049, 6.272], [6.952, 5.857, 6.593], [1.734, 3.751, 8.975], [5.507, 8.444, 0.316], [8.599, 10.357, 0.933], [10.835, 1.732, 8.751], [7.926, 2.043, 1.676], [11.178, 6.464, 1.5], [3.748, 7.165, 9.915], [4.551, 10.225, 4.734], [2.159, 5.411, 11.009], [7.035, 5.942, 0.274], [3.106, 1.63, 10.745], [6.88, 1.976, 9.088], [4.748, 4.884, 10.254], [7.034, 8.601, 4.478], [11.179, 9.402, 1.747], [8.507, 8.398, 7.423], [9.202, 2.957, 10.095], [2.939, 0.082, 6.716], [10.566, 10.049, 8.243], [6.15, 4.036, 3.731], [4.857, 6.67, 5.037], [2.006, 6.409, 8.11], [1.364, 1.307, 1.742]], "Ti": [[10.13, 9.012, 6.847], [4.508, 9.244, 1.798], [1.631, 7.756, 6.892]]}}, "structure_relaxed_by_dft": {"cubic_cell_side_angstrom": 11.235, "positions_angstrom": {"Bi": [[8.351, 9.689, 3.095], [10.297, 9.533, 10.859], [7.4, 3.623, 0.296], [6.21, 4.593, 8.218], [5.902, 1.101, 2.296], [5.009, 0.555, 9.134], [1.954, 2.429, 3.492], [10.132, 2.306, 1.694], [1.032, 0.037, 8.158], [10.884, 5.22, 5.879]], "Nb": [[4.589, 4.036, 2.654], [1.127, 8.025, 1.878], [5.397, 8.413, 5.145], [6.901, 8.314, 8.467], [2.358, 0.38, 0.406], [7.24, 4.858, 5.086], [8.638, 1.424, 8.916], [9.299, 6.146, 2.57], [2.973, 5.168, 9.119], [3.049, 6.65, 4.139], [11.04, 3.501, 9.344], [2.827, 10.239, 5.324], [11.107, 11.213, 4.846], [5.335, 6.387, 11.233], [1.225, 4.861, 1.25], [6.986, 9.915, 11.218], [6.944, 1.382, 6.055], [2.545, 8.542, 10.099]], "O": [[1.726, 6.367, 5.457], [5.402, 3.079, 1.216], [0.066, 3.82, 11.231], [6.248, 6.722, 9.118], [2.144, 6.261, 2.407], [8.519, 11.135, 9.832], [8.757, 7.829, 2.03], [2.82, 8.558, 1.003], [0.766, 10.992, 10.63], [8.99, 4.451, 1.641], [10.355, 6.31, 4.095], [6.477, 3.224, 6.225], [4.288, 8.156, 3.216], [6.012, 0.319, 11.14], [7.748, 6.018, 3.699], [9.714, 9.901, 5.249], [10.326, 4.696, 8.204], [1.949, 8.973, 8.344], [4.121, 2.223, 3.374], [0.197, 3.785, 2.689], [4.681, 5.759, 1.651], [3.343, 10.239, 10.275], [4.16, 4.641, 7.739], [8.584, 1.128, 6.984], [5.7, 8.604, 6.991], [3.747, 10.921, 1.679], [6.343, 9.91, 2.013], [1.7, 11.225, 4.107], [10.303, 1.026, 3.576], [6.108, 9.908, 9.258], [8.942, 4.238, 5.402], [0.924, 9.607, 6.086], [7.936, 8.564, 10.182], [5.767, 0.374, 6.956], [3.194, 8.327, 5.831], [7.076, 0.785, 4.323], [3.335, 4.78, 4.055], [1.72, 8.397, 3.583], [0.868, 8.07, 10.81], [2.652, 3.718, 1.809], [10.974, 7.321, 6.775], [0.177, 1.06, 6.23], [6.893, 5.884, 6.595], [1.675, 3.748, 8.911], [5.46, 8.414, 0.312], [8.575, 10.381, 0.921], [10.751, 1.718, 8.704], [7.876, 2.027, 1.691], [11.117, 6.436, 1.496], [3.733, 7.122, 9.874], [4.608, 10.187, 4.689], [2.136, 5.365, 10.948], [7.041, 5.938, 0.299], [3.078, 1.64, 10.656], [6.825, 1.981, 8.978], [4.727, 4.843, 10.227], [7.056, 8.573, 4.472], [11.109, 9.398, 1.758], [8.449, 8.349, 7.391], [9.121, 2.907, 10.092], [3.009, 0.083, 6.725], [10.518, 9.981, 8.221], [6.129, 4.012, 3.697], [4.884, 6.581, 4.932], [2.001, 6.409, 8.081], [1.365, 1.306, 1.735]], "Ti": [[10.056, 8.952, 6.821], [4.488, 9.223, 1.794], [1.636, 7.751, 6.841]]}}, "run_times": ["r²SCAN response to a field in our DFT code, 8 runs (97 to 103 atoms): 33 to 40 s each on one H100.", "r²SCAN+rVV10 relaxation in our DFT code, 4 runs (97 to 103 atoms): 60 to 231 s each on 8 vCPUs (AMD EPYC, Intel Xeon).", "r²SCAN+rVV10 force constants in our DFT code, along moves proposed by the learned potential PET-MAD-S 1.6, 4 runs (97 to 103 atoms): 187 to 1,474 s each on 8 vCPUs (AMD EPYC, Intel Xeon)."]}